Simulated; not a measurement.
{"property": "charge levels of a point defect", "host": "bixbyite In₂O₃", "formula": "In2O3", "space_group": "Ia-3", "defect": "Al on a site of In", "symbol": "Al_In", "method": "The defects' values and the gaps are calculated by DFT, and not measured. The main ones are the hybrid HSE06's, with PBE0's and r²SCAN's beside them where those were obtained. The program is the DFT code, a plane-wave PAW code, at 420 eV, with one mean-value k-point in each supercell. In every functional the cell is held at r²SCAN's lattice, and the host's sites and the distances between them are r²SCAN's. At each charge r²SCAN relaxed many starts in the small cell (sites, bonds made or broken, spins and random moves), and the best of those in the main cell. HSE06 then relaxed the best few at the charges that might be stable, with further starts where a carrier might settle on one atom. PBE0, whose gap is wider, relaxed HSE06's lowest states again. Charged cells have Kumagai and Oba's correction (Phys. Rev. B 89, 195205), by our own code, with the static permittivity. Band edges are the perfect crystal's in the same functional, a hybrid's from a coarse mesh plus r²SCAN's change to a fine one, and they aren't shifted to the measured gap. As a check of the size, r²SCAN's lowest structures were relaxed again in the large cell. There is no spin–orbit coupling, dispersion term or vibrational energy. Each run's spin is collinear and fixed. Open shells with no net spin were tried only on dangling bonds in a covalent crystal, or where some moments had turned over by themselves. Holes on separate anions were mostly tried only with parallel spins, so their net spin is undecided.", "known_error": "Against 60 measured levels of pairs, most of them in Si and none a deep one in an oxide, this method's HSE06 missed by 0.09 eV on average and by at most 0.42, so close levels or spins may be in the wrong order, and 14 of the 60 came out metastable or at or beyond a band's edge. Against 18 measured binding energies HSE06 missed by 0.21 eV on average and by at most 0.74, nearly always binding too strongly. Other functionals' values weren't checked against measurements. Levels in wide-gap oxides and nitrides are probably less sure, since they move with the share of exact exchange. The large cell moved about 95% of r²SCAN's levels and bindings by 0.09 eV or less, though it tends to move a layered host's further. Searching 61 defects again, with three times the random moves, found a lower state in HSE06 for 5 of them, by 0.2 to 0.5 eV, and at 7 of 183 stable charges.", "definitions": "Each charge has the lowest sites, shape and spin that were found for it, so a level may join states on unlike sites. Levels are thermodynamic. Stable charges, structures and unlabelled values are HSE06's. A level at or just beyond an edge is of a localised state, and may lie inside the real gap, above all where HSE06's is too narrow. Another functional's values are for the same charges, from its own valence band, and may lie outside its own gap. They're left out where no such state was obtained in it, or its lowest isn't counted. A state isn't counted if a carrier has over 30% of its weight spread on the far half of the atoms, so shallow, hydrogen-like levels are missing, and such a donor or acceptor shows as charged across the gap. Nor is one in which the host breaks down at an extreme charge, by joining its anions with more holes than the parts bring or by further atoms leaving their sites, though most that have a milder charge's shape do count, as do most pairs with v_O at +2. Such states weren't searched in full. A state's energy is its cell's less the perfect cell's, with its electrons exchanged at the valence band's top and no reservoir for its atoms. Its nearest atoms are in Å from its middle. An atom's moment is the spin in its share of the cell, which can be a neighbour's dangling bond's. A small v is a vacancy.", "band_gap_eV": {"HSE06": 2.6, "PBE0": 3.3, "r2SCAN": 1.66}, "stable_charges_in_HSE06": [1, 0], "charge_transition_levels": [{"transition": "(+1/0)", "above_valence_band_eV": {"HSE06": 0.41, "PBE0": 0.79, "r2SCAN": -0.19, "r2SCAN_in_the_large_cell": -0.2}, "below_conduction_band_in_HSE06_eV": 2.19}], "states": [{"method": "HSE06", "charge": 1, "stable_for_fermi_levels_eV": [0.0, 0.41], "net_spin_μB": 1, "structure": "One Al lies on a 6-fold site of In, with 6 O at 1.93 to 2.00 Å. Its largest moments, in μB, are 0.47 on O and 0.47 on O.", "energy_eV": {"HSE06": 5060.577}, "of_which_Kumagai_Oba_correction_eV": 0.04, "nearest_atoms": ["Al 0.00 0.00 0.00", "O 0.75 -0.83 1.57", "O -0.76 0.83 1.57", "O 1.30 -1.12 -1.01", "O -1.30 1.12 -1.01", "O -1.26 -1.44 -0.57", "O 1.25 1.44 -0.57"], "next_state_found": {"method": "HSE06", "higher_by_eV": {"HSE06": 0.07}, "net_spin_μB": 1, "structure": "One Al lies on a 6-fold site of In, with 6 O at 1.91 to 2.02 Å. Its largest moments, in μB, are 0.69 on O and 0.20 on O."}}, {"method": "HSE06", "charge": 0, "stable_for_fermi_levels_eV": [0.41, 2.6], "net_spin_μB": 0, "structure": "One Al lies on a 6-fold site of In, with 6 O at 1.99 to 2.00 Å.", "energy_eV": {"HSE06": 5060.986}, "of_which_Kumagai_Oba_correction_eV": 0, "nearest_atoms": ["Al 0.00 0.00 0.00", "O -1.26 0.82 -1.29", "O 0.82 -1.30 -1.26", "O 1.27 -0.82 1.30", "O 1.30 1.27 -0.82", "O -0.82 1.30 1.27", "O -1.30 -1.27 0.83"], "next_state_found": {"method": "HSE06", "higher_by_eV": {"HSE06": 0.19}, "net_spin_μB": 0, "structure": "One Al lies on a 6-fold site of In, with 6 O at 1.95 to 2.08 Å."}}], "search": {"charges_tried": [-2, -1, 0, 1], "r2SCAN_relaxations_in_the_small_cell": 152, "r2SCAN_relaxations_in_the_main_cell": 8, "HSE06_relaxations": 9}, "host_crystal": {"lattice": "relaxed in r²SCAN", "primitive_cell_Å": ["5.0785 5.0785 5.0785", "5.0785 -5.0785 -5.0785", "-5.0785 5.0785 -5.0785"], "atoms_Å": ["In 0.0000 0.0000 0.0000", "In 0.0000 5.0785 0.0000", "In 0.0000 0.0000 -5.0785", "In 5.0785 0.0000 0.0000", "In -2.1945 5.0785 -2.5393", "In 7.2731 0.0000 -2.5393", "In 2.1945 0.0000 -2.5393", "In 2.8840 5.0785 -2.5393", "In 2.5393 2.8840 0.0000", "In 2.5393 2.1945 -5.0785", "In 7.6178 2.1945 0.0000", "In -2.5393 2.8840 -5.0785", "In 0.0000 2.5393 -7.2731", "In 5.0785 2.5393 2.1945", "In 5.0785 2.5393 -2.8840", "In 0.0000 2.5393 -2.1945", "O 0.9685 1.4232 -3.7361", "O 4.1100 3.6553 -1.3424", "O -0.9685 3.6553 -3.7361", "O 6.0471 1.4232 -1.3424", "O 0.9685 8.7339 -1.3424", "O 4.1100 -3.6553 -3.7361", "O -0.9685 6.5017 -1.3424", "O 6.0471 -1.4232 -3.7361", "O 1.3424 6.0471 -3.6553", "O 3.7361 -0.9685 -1.4232", "O 1.3424 4.1100 -1.4232", "O 3.7361 0.9685 -3.6553", "O 3.7361 6.0471 3.6553", "O 1.3424 -0.9685 -8.7339", "O 3.7361 4.1100 1.4232", "O 1.3424 0.9685 -6.5017", "O 1.4232 6.4210 0.9685", "O 3.6553 -1.3424 -6.0471", "O 3.6553 6.4210 -0.9685", "O 1.4232 -1.3424 -4.1100", "O 3.6553 3.7361 -4.1100", "O 1.4232 1.3424 -0.9685", "O 1.4232 3.7361 -6.0471", "O 3.6553 1.3424 0.9685"], "static_permittivity_in_r2SCAN_xx_yy_zz": [10.5, 10.5, 10.5], "supercells": {"small": {"atoms": 80, "nearest_image_Å": 10.2}, "main": {"atoms": 160, "nearest_image_Å": 14.4, "matrix": [[-1, 1, 0], [-1, -1, -2], [-1, -2, -1]], "k_point": [-0.02, 0.52, -0.25]}, "large": {"atoms": 320, "nearest_image_Å": 17.6}}}, "notes_on_the_results": {"notes_with_values_in_HSE06_unless_they_name_another_method": ["In HSE06 the host traps a hole by itself, 0.11 eV from the band's edge, so a further one that a defect holds no more than 0.05 eV deeper isn't counted."]}, "run_times": ["search of many r²SCAN relaxations, four at a time, in the small cell, 4 runs (80 atoms): 226 to 1,664 s each on 16 vCPUs (AMD EPYC).", "r²SCAN relaxation, in the main cell, 9 runs: 64 to 290 s each on 8 vCPUs (AMD EPYC).", "HSE06 band edges, in the primitive cell (40 atoms): 15 s on 32 vCPUs (AMD EPYC).", "r²SCAN band edges, in the primitive cell, 2 runs (40 atoms): 7 to 12 s each on 32 vCPUs (AMD EPYC).", "HSE06 relaxation, in the main cell, 10 runs: 6 to 30 s each on one H100.", "r²SCAN relaxation, in the large cell: 54 s on 32 vCPUs (AMD EPYC).", "r²SCAN relaxation, in the large cell, 2 runs: 6 to 12 s each on one H100.", "PBE0 relaxation, in the main cell, 3 runs: 7 to 10 s each on one H100.", "PBE0 band edges, in the primitive cell (40 atoms): 12 s on 32 vCPUs (AMD EPYC)."]}